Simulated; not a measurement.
{"formula": "Sr2AuZn4Al3", "space_group": "P-4m2", "property": "relaxed structure and formation energy", "method": {"name": "r²SCAN", "program": "dft", "known_error": "On alloys and other crystals with few anions or none in our tests, it missed measured formation enthalpies by 0.05 eV per atom and volumes by 1.5% on average. Its competing phases and elements may have used any of our builds. Put on one zero, their energies agreed within 0.13 meV per atom in nine of ten, but about one magnetic run in fifty ended in another state."}, "notes": ["A learned potential took the relaxation's first steps, and DFT finished it. No distortion of lower symmetry was looked for, except any that an order of spins or orbitals brings, so the crystal may be unstable against one.", "The values with spin–orbit coupling rest on a further run, with no atom moved. All the others leave it out.", "The hull is built from a list of measured and predicted phases of these elements, in the same method. Most of those were relaxed by a learned potential and then loosely by DFT, which in a few left the potential's cell as it was.", "In our tests the cohesive energies of 22 transition metals missed by 0.4 eV per atom on average, and a compound carries its elements' errors in proportion.", "The states at the Fermi level are averaged over about 0.1 eV.", "A label such as Zn1 counts that element's sites, in the structure's order.", "The formation energy is relative to fcc Sr (ferromagnetic in r²SCAN, unlike the real metal; the moments lower that metal by about 8 meV per Sr atom), fcc Au, hcp Zn and fcc Al.", "Our list of phases has no other structure of this formula, so none was compared."], "values": {"formation_energy_eV_per_atom": -0.325, "energy_above_hull_meV_per_atom": 83, "cohesive_energy_eV_per_atom": 2.69, "band_gap_eV": 0.0, "states_at_fermi_level_per_eV_per_atom": 0.51, "unenhanced_sommerfeld_coefficient_mJ_per_K2_per_mol_of_atoms": 1.19, "density_g_per_cm3": 5.7, "volume_Å3_per_atom": 20.83, "magnetic_order": "none", "formation_energy_with_spin_orbit_eV_per_atom": -0.33, "band_gap_with_spin_orbit_eV": 0.0, "states_at_fermi_level_with_spin_orbit_per_eV_per_atom": 0.5, "dimensions_of_bonding": 3, "is_polar": false, "nearest_neighbours_Å": {"Zn–Al": 2.58, "Au–Zn": 2.62, "Sr–Zn": 3.36}, "neighbours": {"Sr": "8 Zn (4 at 3.36 and 4 at 3.47 Å), 6 Al (4 at 3.38 and 2 at 3.47 Å) and 2 Au at 3.47 Å", "Au": "4 Zn at 2.62 Å, 4 Al at 3.12 Å and 4 Sr at 3.47 Å [distorted cuboctahedron]", "Zn1 and Zn2": "4 Al at 2.59 Å, 4 Zn at 3.12 Å and 4 Sr at 3.47 Å [distorted cuboctahedron]", "Zn3": "3 Al (1 at 2.58 and 2 at 2.62 Å), 2 Au at 2.62 Å and 4 Sr at 3.36 Å", "Al1": "4 Zn at 2.62 Å, 4 Au at 3.12 Å and 4 Sr at 3.47 Å [distorted cuboctahedron]", "Al2": "5 Zn (1 at 2.58 and 4 at 2.59 Å) and 4 Sr at 3.38 Å"}, "lowest_mixture_of_other_formulas": [{"formula": "SrZn2Al2", "space_group": "I4/mmm", "share_of_atoms": 0.433, "formation_energy_eV_per_atom": -0.329, "structure_is_by_analogy": true}, {"formula": "Sr2Au3ZnAl4", "space_group": "P-4m2", "share_of_atoms": 0.267, "formation_energy_eV_per_atom": -0.608, "structure_is_from": "Alexandria"}, {"formula": "SrZn5", "space_group": "Pnma", "share_of_atoms": 0.24, "formation_energy_eV_per_atom": -0.26, "structure_is_from": "the Materials Project"}, {"formula": "SrAuAl", "space_group": "P2_13", "share_of_atoms": 0.06, "formation_energy_eV_per_atom": -0.682, "structure_is_from": "Alexandria"}], "energy_above_that_mixture_meV_per_atom": 83}, "structure": {"cell": {"a": 4.408, "c": 10.722}, "sites": [["Sr", "2g", 0, 0.5, 0.2502], ["Au", "1a", 0, 0, 0], ["Zn", "1c", 0.5, 0.5, 0.5], ["Zn", "1d", 0, 0, 0.5], ["Zn", "2g", 0, 0.5, 0.8677], ["Al", "1b", 0.5, 0.5, 0], ["Al", "2g", 0, 0.5, 0.6273]], "relaxed_in": "r²SCAN", "before_relaxation": {"source": "a calculated one from the Alexandria database", "space_group": "P-4m2", "cell": {"a": 4.386, "c": 11.039}, "sites": [["Sr", "2g", 0, 0.5, 0.2502], ["Au", "1a", 0, 0, 0], ["Zn", "1c", 0.5, 0.5, 0.5], ["Zn", "1d", 0, 0, 0.5], ["Zn", "2g", 0, 0.5, 0.8629], ["Al", "1b", 0.5, 0.5, 0], ["Al", "2g", 0, 0.5, 0.6285]]}}, "notes_on_the_results": {"notes": ["No lower state came from starting with parallel spins."]}, "run_times": {"relaxation_and_ground_state": ["The learned potential PET-MAD, first guess at the structure, which DFT may not use (10 atoms): 15 s on 4 vCPUs (AMD EPYC).", "r²SCAN single point, 5 runs (10 atoms): from 13 s (144 k-points, light settings) to 27 s (432 k-points) on 4 vCPUs (AMD EPYC), summing to 1.8 min.", "r²SCAN relaxation, 2 runs (10 atoms, 5 steps): 9 s (196 k-points) and 17 s (432 k-points) on 16 vCPUs (AMD EPYC).", "r²SCAN single point with band energies (10 atoms, 256 k-points, bands at 121 k-points): 15 s on 16 vCPUs (AMD EPYC).", "r²SCAN single point with density of states (10 atoms, 147 k-points, 1,176-point k-mesh for the density of states): 9 s on 16 vCPUs (AMD EPYC).", "r²SCAN+SOC single point with density of states (10 atoms, 147 k-points, 1,176-point k-mesh for the density of states): 37 s on 16 vCPUs (AMD EPYC).", "Together these used 31 vCPU-minutes."]}}